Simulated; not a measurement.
{"formula": "IrTe5", "space_group": "C2/m", "property": "plasma frequency and Fermi velocity", "method": {"name": "r²SCAN+rVV10", "program": "The DFT code and BoltzTraP2 26.3.1", "known_error": "In our tests on 28 metals, its plasma frequencies missed the measured ones by 13% in the median and were mostly too high, most of all in the magnets Fe and FeSn, at 1.7 and 2.6 times the measured."}, "notes": ["BoltzTraP2 interpolated the bands from 7465 irreducible k-points. The sums over the Fermi surface are at 300 K, without spin–orbit coupling. The plasma frequency is Drude's, unscreened. All electrons are taken to have one mean free path λ, which isn't calculated. Correlations that make electrons heavier are left out."], "structure": {"cell": {"a": 12.631, "b": 4.062, "c": 7.696, "beta": 121.03}, "sites": [["Ir", "2a", 0, 0, 0], ["Te", "2d", 0, 0.5, 0.5], ["Te", "4i", 0.1546, 0, 0.8617], ["Te", "4i", 0.3758, 0, 0.7474]], "relaxed_in": "r²SCAN+rVV10", "starting_structure": "a calculated one from the Alexandria database"}, "values": {"plasma_frequency_eV": 4.75, "rms_fermi_velocity_1e5_m_per_s": 7.4, "resistivity_times_mean_free_path_1e-16_ohm_m2": 17.9, "lowest_plasma_frequency_eV": 4.53, "highest_plasma_frequency_eV": 4.92, "resistivity_times_mean_free_path_along_best_axis_1e-16_ohm_m2": 16.2, "resistivity_times_mean_free_path_along_worst_axis_1e-16_ohm_m2": 19.2}, "ground_state": {"method": "r²SCAN+rVV10", "program": "dft", "energy_above_hull_meV_per_atom": 65, "magnetic_order": "none"}, "notes_on_the_results": {"notes": ["The plasma frequency is 4.92 eV at 13° from the normal to the ab plane, 4.80 along b and 4.53 at 13° from a, with a root mean square of 4.75. On their own k-mesh, these sums have 0.45 states per eV and atom at the Fermi level.", "The resistivity times λ is 16.2 × 10⁻¹⁶ Ω m² at 12° from c, 18.4 along b and 19.2 at 12° from the normal to the bc plane, with a harmonic mean of 17.9."]}, "run_times": {"this_property": ["r²SCAN+rVV10 single point with band energies, 13 runs (6 atoms, 288 k-points): from 10 s (bands at 320 k-points) to 38 s (bands at 1,866 k-points) on 16 vCPUs (AMD EPYC), summing to 4.5 min.", "BoltzTraP2, band interpolation and Boltzmann transport, 4 runs (6 atoms, 4 bands): from 10 s (128 irreducible k-points) to 43 s (2,570 irreducible k-points) on 4 vCPUs (AMD EPYC), summing to 76 s.", "BoltzTraP2, band interpolation and Boltzmann transport (6 atoms, 4 bands, 7,465 irreducible k-points): 2.8 min on 32 vCPUs (AMD EPYC).", "Together these used 2.8 vCPU-hours."]}}